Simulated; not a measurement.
{"reaction": "Hf(CF3)(OMe)3 → Hf(OMe)3 + CF3", "what": "Loss of CF3 from trimethoxo(trifluoromethyl)hafnium as a radical, in the gas", "ligands": {"CF3": "trifluoromethyl", "OMe": "methoxo"}, "about": "Each species is calculated as one uncharged molecule in vacuum, in its lowest form found, whatever its form in a real solid, liquid or vapour. Molecules are chosen to fill series, and some have never been made.", "series": ["Loss of CF3 from M(CF3)(OMe)3 as a radical, in the gas", "Loss of X from Hf(OMe)3X as a radical, in the gas", "Loss of CF3 from Hf(CF3)Z3 as a radical, in the gas"], "method": {"program": "The DFT code, in Gaussian basis sets, with all electrons and scalar relativity (X2C).", "structures": "Shapes, conformers and spins were searched with the learned potential OrbMol-v2. The lowest few of each spin were then relaxed in PBE0-D3(BJ), which also gave the harmonic vibrations. That used x2c-TZVPPall on C and H, and the energies' basis on other atoms.", "energies": "Single points on those structures, each with a search for lower electronic states, in x2c-TZVPPall (quadruple zeta from K on) with added diffuse functions, and with no counterpoise correction. Open shells are unrestricted, and so is a singlet where that lowers it. Each species has the spin that is lowest in ωB97M-V, which is the main method. ωB97M(2) is a double hybrid. Its second-order term can fail badly for a partly filled d shell, above all in the first row.", "CCSD(T)": "On restricted Hartree–Fock orbitals, in x2c-TZVPPall, plus MP2's change on going to x2c-QZVPPall with added diffuse functions. Hf to Hg instead have cc-pwCVTZ-PP and cc-pwCVQZ-PP, with core potentials. The valence is correlated, with any shells just under it, and the rest is frozen. It isn't extrapolated to a complete basis.", "thermal_terms": "An ideal gas at 1 bar, of rigid rotors with PBE0-D3(BJ)'s unscaled harmonic vibrations. The entropy of modes under about 100 cm⁻¹ is damped by Grimme's formula. Only one conformer counts, so entropies and free energies of floppy molecules are rough. All the methods share these terms, and the spin–orbit shift.", "charges_and_bond_orders": "Intrinsic charges and spin populations come from the DFT code's own form of intrinsic atomic orbitals, and bond orders are Wiberg–Mayer indices in similar orbitals.", "spin_orbit_coupling": "Its shift is that of self-consistent two-component PBE0, in a triple-zeta basis with spin–orbit core potentials on heavy atoms. A light degenerate radical has its first-order lowering instead, and a free F, Cl or Br atom has its hydride's shift plus that lowering (an atom's from the DFT code's built-in PBE atom)."}, "check_against_measurements": "This reaction counts as unchecked, as the check had too few cases like it. On 30 measured transition metals' bond enthalpies (nearly all to F, Cl or methyl, and none of them to Zr or Hf), ωB97M-V is off by a mean of 18 kJ/mol (4.8%), and passes the marks that were set beforehand.", "check_of_the_search": "Of 139 random reactions that were searched again, with 2.5 times the effort and other random starts, 0 of 263 species and 2 of 32 saddles came out over 4 kJ/mol lower. The largest fall in a barrier was 41 kJ/mol (13%). The reaction enthalpies moved by a mean of 0.1 kJ/mol (0.04%). That leaves out 1 whose repeat hadn't ended.", "products_less_reactants": {"enthalpy_at_298_K_kJ_per_mol": {"ωB97M-V": 342.4, "PBE0-D3(BJ)": 313.6, "r²SCAN-D4": 308.5, "ωB97M(2)": 335.6, "CCSD(T)": 334.3}, "agreement": "The 5 values agree on its sign. They span 34 kJ/mol, or 10% of ωB97M-V's.", "its_parts_kJ_per_mol": {"ωB97M-V electronic energy": 346.4, "spin–orbit shift": 0.2, "PBE0-D3(BJ) zero-point energy": -3.5, "heating to 298 K": -0.7}, "PBE0-D3(BJ)_entropy_at_298_K_J_per_mol_K": 189, "ωB97M-V_Gibbs_energy_at_1_bar_kJ_per_mol": {"298 K": 286, "500 K": 245, "700 K": 205}, "D3(BJ)_dispersion's_part_of_PBE0's_value_kJ_per_mol": 8.1}, "the_broken_bond_in_PBE0-D3(BJ)": {"ligand": "CF3", "distances_Å": {"Hf–C": 2.308}, "bond_order": 0.68, "relaxed_force_constant_N_per_m": 168, "ligand's_intrinsic_charge_e": -0.47, "ligand's_Bader_charge_e": -0.67, "electronic_energy_to_part_the_unrelaxed_fragments_kJ_per_mol": 364, "their_relaxation_afterwards_kJ_per_mol": {"the rest": -10, "the ligand": -35}}, "ceilings_on_the_rate": {"method": "A rough ceiling, as no path was searched: the equilibrium constant, times the rate at which the two products would rejoin if every collision of hard spheres 5 Å across did so, and at most kT/h. A barrier to rejoining, a change of spin or the need to line up makes the real rate lower, perhaps by powers of ten. It's the forward rate alone, in the high-pressure limit, so a small molecule at a reactor's pressure can be far slower, and a surface far faster. The rates aren't checked against measurements, and an error of 10 kJ/mol changes one 8-fold at 300 °C. The methods share their entropies, whose error can be tenfold too, and isn't in the spread.", "200 °C": {"log10_of_the_rate_per_s": {"ωB97M-V": -18.0, "PBE0-D3(BJ)": -14.8, "r²SCAN-D4": -14.2, "ωB97M(2)": -17.2, "CCSD(T)": -17.1}, "spread_across_methods_in_powers_of_ten": 3.7, "in_ωB97M-V": {"set_by": "the products' parting", "ΔH_kJ_per_mol": 339, "log10_of_the_prefactor_of_exp(−ΔH/RT)_per_s": 19.5}}, "300 °C": {"log10_of_the_rate_per_s": {"ωB97M-V": -11.4, "PBE0-D3(BJ)": -8.7, "r²SCAN-D4": -8.3, "ωB97M(2)": -10.7, "CCSD(T)": -10.6}, "spread_across_methods_in_powers_of_ten": 3.1, "in_ωB97M-V": {"set_by": "the products' parting", "ΔH_kJ_per_mol": 338, "log10_of_the_prefactor_of_exp(−ΔH/RT)_per_s": 19.4}}, "400 °C": {"log10_of_the_rate_per_s": {"ωB97M-V": -6.7, "PBE0-D3(BJ)": -4.5, "r²SCAN-D4": -4.1, "ωB97M(2)": -6.2, "CCSD(T)": -6.1}, "spread_across_methods_in_powers_of_ten": 2.6, "in_ωB97M-V": {"set_by": "the products' parting", "ΔH_kJ_per_mol": 336, "log10_of_the_prefactor_of_exp(−ΔH/RT)_per_s": 19.3}}}, "species": [{"species": "Hf(CF3)(OMe)3", "name": "trimethoxo(trifluoromethyl)hafnium", "formula": "C4H9F3HfO3", "spin": "singlet", "starts_relaxed": {"by the learned potential": 32, "by DFT, until clearly higher": 1}, "in_PBE0-D3(BJ)": {"bonds_to_the_centre": [{"ligand": "CF3", "count": 1, "distances_Å": {"Hf–C": 2.308}, "bond_order": 0.68, "relaxed_force_constant_N_per_m": 168, "ligand's_intrinsic_charge_e": -0.47}, {"ligand": "OMe", "count": 3, "distances_Å": {"Hf–O": 1.898}, "bond_order": 1.04, "relaxed_force_constant_N_per_m": 434, "ligand's_intrinsic_charge_e": -0.34}], "angles_degrees": {"C–Hf–O": [105], "O–Hf–O": [114]}, "centre's_charge_e": {"intrinsic": 1.5, "Bader": 2.58}, "dipole_moment_D": 5.08, "highest_filled_level_eV": -7.83, "orbital_gap_eV": 7.3, "zero_point_energy_kJ_per_mol": 360.4, "entropy_at_298_K_J_per_mol_K": 558, "strongest_harmonic_infrared_bands_[cm⁻¹,km/mol]": [[1043, 460], [1179, 284], [1218, 1316], [3021, 287], [3093, 167]], "atoms_Å": "Hf 0.000 0.000 0.000; F 2.963 -0.314 0.877; C 1.890 -1.130 0.691; F 1.725 -1.785 1.872; F 2.306 -2.078 -0.192; C 0.750 1.419 -2.867; O 0.493 0.795 -1.651; H 1.790 1.255 -3.160; H 0.102 1.016 -3.651; H 0.578 2.496 -2.792; C -2.374 -2.249 -0.311; O -1.328 -1.346 -0.161; H -2.030 -3.262 -0.085; H -3.196 -2.004 0.367; H -2.753 -2.234 -1.337; C -0.679 2.206 2.337; O -0.339 1.253 1.384; H -0.870 3.174 1.865; H -1.576 1.902 2.884; H 0.138 2.328 3.054"}}, {"species": "Hf(OMe)3", "name": "trimethoxohafnium", "formula": "C3H9HfO3", "spin": "doublet", "⟨S²⟩_in_ωB97M-V": 0.751, "starts_relaxed": {"by the learned potential": 32, "by DFT, until clearly higher": 1}, "in_PBE0-D3(BJ)": {"bonds_to_the_centre": [{"ligand": "OMe", "count": 3, "distances_Å": {"Hf–O": 1.909}, "bond_order": 1.01, "relaxed_force_constant_N_per_m": 411, "ligand's_intrinsic_charge_e": -0.38}], "angles_degrees": {"O–Hf–O": [120]}, "centre's_charge_e": {"intrinsic": 1.15, "Bader": 2.07}, "centre's_intrinsic_spin_population": 1.04, "dipole_moment_D": 0.01, "highest_filled_level_eV": -4.47, "orbital_gap_eV": 3.16, "zero_point_energy_kJ_per_mol": 324.6, "entropy_at_298_K_J_per_mol_K": 483, "strongest_harmonic_infrared_bands_[cm⁻¹,km/mol]": [[174, 31], [493, 152], [1222, 1393], [3010, 346], [3079, 203]], "atoms_Å": "Hf 0.000 0.000 0.000; C -3.050 -1.047 0.682; O -1.767 -0.606 0.394; H -3.733 -0.807 -0.138; H -3.430 -0.573 1.593; H -3.061 -2.131 0.830; C 1.439 -0.848 -2.841; O 0.834 -0.495 -1.644; H 0.697 -1.205 -3.563; H 2.171 -1.646 -2.682; H 1.959 0.009 -3.280; C 1.607 1.897 2.164; O 0.934 1.097 1.252; H 0.916 2.586 2.661; H 2.382 2.488 1.666; H 2.087 1.282 2.932"}}, {"species": "CF3", "name": "trifluoromethyl radical", "formula": "CF3", "smiles": "F[C](F)F", "spin": "doublet", "⟨S²⟩_in_ωB97M-V": 0.752}], "run_times": ["search over shapes, conformers and spins, with the learned potential OrbMol-v2, 3 runs (4 to 20 atoms): 13 to 113 s each on 4 vCPUs (AMD EPYC).", "PBE0-D3(BJ) relaxations and vibrations, in the DFT code, 2 runs (16 to 20 atoms): 288 to 487 s each on 8 vCPUs (AMD EPYC).", "single points in four functionals, with PBE0's charges and bond orders, in the DFT code, 2 runs (16 to 20 atoms): 140 to 274 s each on 8 vCPUs (AMD EPYC).", "PBE0-D3(BJ) relaxations and vibrations, in the DFT code (4 atoms): 25 s on 4 vCPUs (AMD EPYC).", "single points in four functionals, with PBE0's charges and bond orders, in the DFT code (4 atoms): 10 s on 4 vCPUs (AMD EPYC).", "PBE0 single points without and with spin–orbit coupling, in the DFT code, 2 runs (16 to 20 atoms): 20 to 48 s each on 8 vCPUs (AMD EPYC).", "CCSD(T) in a triple-zeta basis, and MP2 in a quadruple-zeta one, in the DFT code (20 atoms): 37 s on one H200.", "CCSD(T) in a triple-zeta basis, and MP2 in a quadruple-zeta one, in the DFT code, in which at least one calculation stopped for want of memory (16 atoms): 110 s on 16 vCPUs (AMD EPYC).", "CCSD(T) in a triple-zeta basis, and MP2 in a quadruple-zeta one, in the DFT code (16 atoms): 1,003 s on 32 vCPUs (AMD EPYC).", "PBE0 single points without and with spin–orbit coupling, in the DFT code (4 atoms): 5 s on 4 vCPUs (AMD EPYC).", "CCSD(T) in a triple-zeta basis, and MP2 in a quadruple-zeta one, in the DFT code (4 atoms): 17 s on 4 vCPUs (AMD EPYC).", "PBE0-D3(BJ) single points of the two unrelaxed fragments, in the DFT code (16 atoms): 18 s on 8 vCPUs (AMD EPYC)."]}